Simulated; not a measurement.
{"formula": "CeHf3O8", "space_group": "P-1", "property": "point defect", "of": {"defect": "Y on Ce's site"}, "method": {"name": "DD-RSH-CAM supercell at one k-point, with the atoms held where r²SCAN left them after a search in PBEsol, and corrected for its size", "program": "VASP 6.6.1, with our DFT code for the band gap and the permittivities, and pydefect 0.10.1 for the correction", "known_error": "Four deep acceptors' levels were 0.4 to 1.2 eV deeper than measured."}, "notes": ["Charges from +1 to −1 were calculated, in a supercell of 96 atoms whose images lie 10.9 Å apart. There, at one mean-value k-point, away from Γ, VASP relaxed ten defect structures with PBEsol, and then, with r²SCAN, the best at each charge that the defect held. A relaxation stops, often at its first step in the second functional, once it is predicted to gain under 4 meV more in the first or 8 meV in the second, and that gain is counted. One that runs out of steps may have up to 50 meV left. The size correction (after Kumagai and Oba) uses a static permittivity of 20 to 31 by axis.", "This Y has no valence electron left to give once the defect's charge is −1, so at +1 the further holes are on the host's atoms. Only the nearest neighbours are listed, so longer bonds may be left out.", "The remaining notes are on the crystal's structure and ground state.", "The gap in r²SCAN is typically 20 to 30% too narrow, by our tests."], "caution": "Some of these results are doubtful; see the notes after them.", "values": {"host_band_gap_eV": 5.93, "stable_charges": [1, 0, -1], "transition_levels": [{"charges": "+1/0", "above_valence_band_eV": 0.92, "below_conduction_band_eV": 5.01}, {"charges": "0/-1", "above_valence_band_eV": 1.61, "below_conduction_band_eV": 4.32}]}, "structure": {"cell": {"a": 5.239, "b": 5.429, "c": 10.404, "alpha": 89.47, "beta": 88.98, "gamma": 82.34}, "sites": [["Ce", "2i", 0.2369, 0.2131, 0.2633], ["Hf", "2i", 0.2225, 0.7101, 0.4822], ["Hf", "2i", 0.2289, 0.2222, 0.7698], ["Hf", "2i", 0.2333, 0.7095, 0.9865], ["O", "2i", 0.0119, 0.4838, 0.1216], ["O", "2i", 0.0455, 0.9601, 0.1212], ["O", "2i", 0.0505, 0.465, 0.6238], ["O", "2i", 0.065, 0.9808, 0.6203], ["O", "2i", 0.4281, 0.9067, 0.8629], ["O", "2i", 0.4434, 0.8539, 0.3464], ["O", "2i", 0.4483, 0.3687, 0.4094], ["O", "2i", 0.4683, 0.3985, 0.8906]], "relaxed_in": "r²SCAN", "starting_structure": "an ordered model of a disordered alloy, made by putting other elements into a structure from the Materials Project or the Crystallography Open Database and relaxing it with the learned potential PET-OMat"}, "ground_state": {"method": "r²SCAN", "program": "our DFT code", "energy_above_hull_meV_per_atom": 62, "magnetic_order": "none"}, "notes_on_the_results": {"notes": ["VASP then ran DD-RSH-CAM on four of the defect's structures and on the perfect cell, with the atoms held. Those are the states that were stable in r²SCAN or might become so, and the hybrid hasn't tested any other charge. The valence-band top is the perfect cell's highest level, moved by r²SCAN's step from its k-point to the true top, and the gap of 5.9 eV is DD-RSH-CAM's by our DFT code. These values leave out spin–orbit coupling, which narrows the ground state's gap by 0.09 eV. DD-RSH-CAM's share of exact exchange falls from 100% at short range to 20% at long range, which is the inverse of the crystal's electronic permittivity, and is half way between at 0.3 Å. Where a band edge is made of d levels whose shell isn't full, DD-RSH-CAM's gap can be far too wide: by 1 to 3 eV in the monoxides from MnO to NiO (Liu et al., 2020, J. Phys.: Condens. Matter 32, 015502). In our tests it is 0.7 eV too wide in TiO₂, whose shell is empty, and in LiCoO₂, whose cobalt has no moment, it is 6.5 eV where HSE06 gives 4.2. Where a band edge is made of f levels, DD-RSH-CAM's gap can be far too wide. In our tests of CeO₂ and ThO₂, whose f shells are empty, it is 5.0 and 7.3 eV, where HSE06 gives 3.6 and 6.1.", "As the Fermi level rises through the gap, the defect's charge goes from +1 to 0, then −1. (+1/0) lies 0.92 eV above the valence-band top and 5.01 eV below the conduction-band bottom. (0/−1) lies 1.61 eV above the valence-band top and 4.32 eV below the conduction-band bottom.", "Counting from the valence-band top, the study from r²SCAN's energies, in HSE06's gap of 3.9 eV, has (+1/0) unsettled at 0.04 eV; (0/−1) at 0.94 eV. That puts (0/−1) 2.99 eV below HSE06's conduction-band bottom. That study's energy at a charge of 0 isn't plain r²SCAN's, whose self-interaction tends to spread a carrier. The trapped hole's energy is taken from its orbital, as calculated in the same structure without that carrier.", "At a charge of −1, it has 7 O at 2.18 to 2.42 Å, where Ce had 7 O at 2.14 to 2.44 Å. At a charge of 0, with one unpaired electron and 74% of the atoms' spin on one O, it has 7 O at 2.22 to 2.41 Å, where Ce had 7 O at 2.14 to 2.44 Å. At a charge of +1, it has 6 O at 2.15 to 2.33 Å, where Ce had 7 O at 2.14 to 2.44 Å (of which 1 O is now 2.88 Å away), and lies 0.4 Å off the site, and one O atom has moved 1.2 Å off its site, and two O have formed a bond of 1.51 Å.", "At a charge of +1, DD-RSH-CAM leaves a force of 1.3 eV/Å, net of any in the perfect cell, on an atom, so that state might gain up to some tenths of an eV by relaxing. With self-interaction taken out, the study in r²SCAN traps a hole 0.94 eV from the valence-band top, at a charge of 0. Methods can differ by half an eV or more on such a carrier, even on one structure.", "Much of the conduction-band bottom lies on Ce, whose 4f levels r²SCAN misplaces, so the defect's levels are less sure than usual.", "In the study in r²SCAN, the last hole at a charge of +1 is bound hardly more deeply, if at all, than one that traps itself in the perfect crystal, which gains 0.51 eV with its self-interaction avoided. So it may belong or pass to the host, and that charge may not be stable."]}, "run_times": {"this_property": ["Our DFT code, r²SCAN DFPT permittivity and Born charges with their ground state (24 atoms, 50 k-points, 72-point k-mesh for the field's response in a reduced basis): 4.8 min on 16 vCPUs (AMD EPYC).", "Our DFT code, RPA@r²SCAN dielectric matrix at one q-point with its ground state (24 atoms, 4 k-points, 1,223 empty bands, 150 eV screening cutoff): 73 s on 16 vCPUs (AMD EPYC).", "Our DFT code, DD-RSH-CAM single point (24 atoms, 50 k-points): 7.3 min on 16 vCPUs (AMD EPYC).", "Our DFT code, DD-RSH-CAM's screened stand-in single point with band energies (24 atoms, 50 k-points, bands at 3 k-points): 10 min on 16 vCPUs (AMD EPYC).", "Our DFT code, r²SCAN single point (24 atoms, 40 k-points): 22 s on 4 vCPUs (AMD EPYC 9R45).", "Our DFT code, HSE06 single point with band energies (24 atoms, 50 k-points, bands at 3 k-points): 9.1 min on 16 vCPUs (AMD EPYC).", "Our DFT code, r²SCAN single point with band energies (24 atoms, 64 k-points, bands at 4 k-points): 18 s on 16 vCPUs (AMD EPYC).", "Our DFT code, r²SCAN DFPT Γ-point phonons, permittivity and Born charges with their ground state (24 atoms, 50 k-points, 72-point k-mesh for the field's response in a reduced basis): 28 min on 16 vCPUs (AMD EPYC).", "pydefect, finite-size charge corrections, 21 runs: 2 to 4 s each on 4 vCPUs, summing to 56 s.", "Its runs, timed or not, include those on the perfect crystal, and the semilocal search for the defect's structures."]}}